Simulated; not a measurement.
{"formula": "PdAg4Zn15", "space_group": "P4/mmm", "property": "plasma frequency and Fermi velocity", "method": {"name": "r²SCAN", "program": "The DFT code and BoltzTraP2 26.3.1", "known_error": "In our tests on 28 metals, its plasma frequencies missed the measured ones by 13% in the median and were mostly too high, most of all in the magnets Fe and FeSn, at 1.7 and 2.6 times the measured."}, "notes": ["BoltzTraP2 interpolated the bands from 3250 irreducible k-points. The sums over the Fermi surface are at 300 K, without spin–orbit coupling. The plasma frequency is Drude's, unscreened. All electrons are taken to have one mean free path λ, which isn't calculated. Correlations that make electrons heavier are left out."], "values": {"plasma_frequency_eV": 8.08, "rms_fermi_velocity_1e5_m_per_s": 13.0, "resistivity_times_mean_free_path_1e-16_ohm_m2": 10.3, "lowest_plasma_frequency_eV": 7.91, "highest_plasma_frequency_eV": 8.17, "resistivity_times_mean_free_path_along_best_axis_1e-16_ohm_m2": 10.0, "resistivity_times_mean_free_path_along_worst_axis_1e-16_ohm_m2": 10.8}, "structure": {"cell": {"a": 3.887, "c": 19.28}, "sites": [["Pd", "1a", 0, 0, 0], ["Ag", "2g", 0, 0, 0.1977], ["Ag", "2g", 0, 0, 0.3991], ["Zn", "1c", 0.5, 0.5, 0], ["Zn", "2e", 0, 0.5, 0.5], ["Zn", "2h", 0.5, 0.5, 0.1969], ["Zn", "2h", 0.5, 0.5, 0.3991], ["Zn", "4i", 0, 0.5, 0.0961], ["Zn", "4i", 0, 0.5, 0.2981]], "relaxed_in": "r²SCAN", "starting_structure": "a calculated one from the Alexandria database"}, "ground_state": {"method": "r²SCAN", "program": "dft", "energy_above_hull_meV_per_atom": 44, "magnetic_order": "none"}, "notes_on_the_results": {"notes": ["The plasma frequency is 8.17 eV in the ab plane and 7.91 along c, with a root mean square of 8.08. On their own k-mesh, these sums have 0.21 states per eV and atom at the Fermi level.", "The resistivity times λ is 10.0 × 10⁻¹⁶ Ω m² in the ab plane and 10.8 along c, with a harmonic mean of 10.3."]}, "run_times": {"this_property": ["r²SCAN single point with band energies, 15 runs (20 atoms, 144 k-points): from 15 s (bands at 44 k-points) to 2.0 min (bands at 813 k-points) on 16 vCPUs, summing to 15 min.", "BoltzTraP2, band interpolation and Boltzmann transport, 5 runs (20 atoms, 11 bands): from 16 s (200 irreducible k-points) to 24 s (1,224 irreducible k-points) on 4 vCPUs (AMD EPYC), summing to 97 s.", "BoltzTraP2, band interpolation and Boltzmann transport (20 atoms, 11 bands, 3,250 irreducible k-points): 62 s on 32 vCPUs (AMD EPYC).", "Together these used 4.7 vCPU-hours."]}}